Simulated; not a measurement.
{"series": "A molecule parts over two of the surface's atoms (the etchant: HF; the proton's relay: HF; the cation's halogens: F; the atoms to which its halves are drawn: a cation and N)", "what_changes": "the surface and its site", "about": "These values are gathered from the members' own records, and the series may have further members that aren't given here. A pair of members is compared in the methods that have both. The methods disagree on it if two put it in opposite orders, each by more than any stated margin, and it's otherwise too close to tell if one is within that margin. Signs are counted likewise. A percentage is null where the mean size is within the margin. Agreement between methods doesn't show that they're right.", "quantities": [{"quantity": "the barrier from the lowest earlier minimum on the surface to the saddle, in eV", "methods_and_checks": ["Plane-wave PAW DFT on slabs in VASP 6.6.1, with no zero-point terms. A learned potential proposed the structures, r²SCAN+rVV10 converged them, and any other method is a single point on those. This sort of step hasn't been checked against measurements. Where 17 saddles from the same search were set against experiments, mostly for small molecules on silicon and metals, r²SCAN+rVV10's energy from the gas was off by 0.38 eV on average (70% of their mean size), and too low in 16. These checks, and any counts of repeated searches, are from calculations in our DFT code, another code. The quickest 26 of 28 steps that were searched afresh in both codes had the same sort of outcome, though in one a search found only a part of the path. Their r²SCAN+rVV10 barriers and other energies differed by a mean 0.018 eV (under 2%), and by at most 0.05 eV but for two reaction energies (0.13 and 0.28 eV), whose searches probably found different products. The other 2 weren't compared. RPBE has no dispersion term, so can put a state that dispersion binds, as it does a large adsorbed molecule, far too high. The methods' agreement is therefore also counted without it."], "members": [{"member": "AlN(0001), with three F for every four top Al atoms; site 2, Al and N", "note": "No path was found."}, {"member": "AlN(10-10), with one F on each top Al and one H on each top N; site 1, Al and N", "note": "Its own record lists a doubt. Its path starts after some of the surface's atoms have changed their bonds, whose barrier wasn't calculated. On its path the second molecule reacts by itself, and relays no proton, and the first only takes its place afterwards.", "r²SCAN+rVV10": 1.54, "HSE06-D3(BJ)": 1.7, "rev-vdW-DF2": 1.6, "RPBE": 1.95}, {"member": "GaN(10-10), with one F on each top Ga and one H on each top N; site 1, Ga and N", "note": "Its own record lists a doubt. Its path starts after some of the surface's atoms have changed their bonds, whose barrier wasn't calculated. On its path the gas has already split at other atoms by intermediate 1, at -0.45 eV in r²SCAN+rVV10, and the way on to the named cation is uphill.", "r²SCAN+rVV10": 1.89, "HSE06-D3(BJ)": 2.16, "rev-vdW-DF2": 1.97, "RPBE": 2.21}], "agreement": {"margin": 0.03, "all methods but RPBE": {"on_each_member's_sign": {"agree": 2, "disagree": 0}, "on_each_pair's_order": {"agree": 1, "disagree": 0}}, "all methods": {"on_each_member's_sign": {"agree": 2, "disagree": 0}, "on_each_pair's_order": {"agree": 1, "disagree": 0}}, "HSE06-D3(BJ) against r²SCAN+rVV10": {"on_each_member's_sign": {"agree": 2, "disagree": 0}, "on_each_pair's_order": {"agree": 1, "disagree": 0}, "mean_difference": 0.215, "mean_absolute_difference_as_percent_of_the_mean_size": 12.5, "mean_absolute_difference_in_changes_between_members_as_percent_of_their_mean_size": 31.4}, "rev-vdW-DF2 against r²SCAN+rVV10": {"on_each_member's_sign": {"agree": 2, "disagree": 0}, "on_each_pair's_order": {"agree": 1, "disagree": 0}, "mean_difference": 0.07, "mean_absolute_difference_as_percent_of_the_mean_size": 4.1, "mean_absolute_difference_in_changes_between_members_as_percent_of_their_mean_size": 5.7}, "RPBE against r²SCAN+rVV10": {"on_each_member's_sign": {"agree": 2, "disagree": 0}, "on_each_pair's_order": {"agree": 1, "disagree": 0}, "mean_difference": 0.365, "mean_absolute_difference_as_percent_of_the_mean_size": 21.3, "mean_absolute_difference_in_changes_between_members_as_percent_of_their_mean_size": 25.7}}}, {"quantity": "the largest rise on the whole way from the reactants to the products, any desorption included, in eV", "methods_and_checks": ["Plane-wave PAW DFT on slabs in VASP 6.6.1, with no zero-point terms. A learned potential proposed the structures, r²SCAN+rVV10 converged them, and any other method is a single point on those. This sort of step hasn't been checked against measurements. Where 17 saddles from the same search were set against experiments, mostly for small molecules on silicon and metals, r²SCAN+rVV10's energy from the gas was off by 0.38 eV on average (70% of their mean size), and too low in 16. These checks, and any counts of repeated searches, are from calculations in our DFT code, another code. The quickest 26 of 28 steps that were searched afresh in both codes had the same sort of outcome, though in one a search found only a part of the path. Their r²SCAN+rVV10 barriers and other energies differed by a mean 0.018 eV (under 2%), and by at most 0.05 eV but for two reaction energies (0.13 and 0.28 eV), whose searches probably found different products. The other 2 weren't compared. RPBE has no dispersion term, so can put a state that dispersion binds, as it does a large adsorbed molecule, far too high. The methods' agreement is therefore also counted without it."], "members": [{"member": "AlN(0001), with three F for every four top Al atoms; site 2, Al and N", "note": "No path was found."}, {"member": "AlN(10-10), with one F on each top Al and one H on each top N; site 1, Al and N", "note": "Its own record lists a doubt. Its path starts after some of the surface's atoms have changed their bonds, whose barrier wasn't calculated. On its path the second molecule reacts by itself, and relays no proton, and the first only takes its place afterwards.", "r²SCAN+rVV10": 1.54, "HSE06-D3(BJ)": 1.7, "rev-vdW-DF2": 1.6, "RPBE": 1.95}, {"member": "GaN(10-10), with one F on each top Ga and one H on each top N; site 1, Ga and N", "note": "Its own record lists a doubt. Its path starts after some of the surface's atoms have changed their bonds, whose barrier wasn't calculated. On its path the gas has already split at other atoms by intermediate 1, at -0.45 eV in r²SCAN+rVV10, and the way on to the named cation is uphill.", "r²SCAN+rVV10": 1.89, "HSE06-D3(BJ)": 2.16, "rev-vdW-DF2": 1.97, "RPBE": 2.21}], "agreement": {"margin": 0.03, "all methods but RPBE": {"on_each_member's_sign": {"agree": 2, "disagree": 0}, "on_each_pair's_order": {"agree": 1, "disagree": 0}}, "all methods": {"on_each_member's_sign": {"agree": 2, "disagree": 0}, "on_each_pair's_order": {"agree": 1, "disagree": 0}}, "HSE06-D3(BJ) against r²SCAN+rVV10": {"on_each_member's_sign": {"agree": 2, "disagree": 0}, "on_each_pair's_order": {"agree": 1, "disagree": 0}, "mean_difference": 0.215, "mean_absolute_difference_as_percent_of_the_mean_size": 12.5, "mean_absolute_difference_in_changes_between_members_as_percent_of_their_mean_size": 31.4}, "rev-vdW-DF2 against r²SCAN+rVV10": {"on_each_member's_sign": {"agree": 2, "disagree": 0}, "on_each_pair's_order": {"agree": 1, "disagree": 0}, "mean_difference": 0.07, "mean_absolute_difference_as_percent_of_the_mean_size": 4.1, "mean_absolute_difference_in_changes_between_members_as_percent_of_their_mean_size": 5.7}, "RPBE against r²SCAN+rVV10": {"on_each_member's_sign": {"agree": 2, "disagree": 0}, "on_each_pair's_order": {"agree": 1, "disagree": 0}, "mean_difference": 0.365, "mean_absolute_difference_as_percent_of_the_mean_size": 21.3, "mean_absolute_difference_in_changes_between_members_as_percent_of_their_mean_size": 25.7}}}, {"quantity": "the saddle's energy from the gas, in eV", "methods_and_checks": ["Plane-wave PAW DFT on slabs in VASP 6.6.1, with no zero-point terms. A learned potential proposed the structures, r²SCAN+rVV10 converged them, and any other method is a single point on those. This sort of step hasn't been checked against measurements. Where 17 saddles from the same search were set against experiments, mostly for small molecules on silicon and metals, r²SCAN+rVV10's energy from the gas was off by 0.38 eV on average (70% of their mean size), and too low in 16. These checks, and any counts of repeated searches, are from calculations in our DFT code, another code. The quickest 26 of 28 steps that were searched afresh in both codes had the same sort of outcome, though in one a search found only a part of the path. Their r²SCAN+rVV10 barriers and other energies differed by a mean 0.018 eV (under 2%), and by at most 0.05 eV but for two reaction energies (0.13 and 0.28 eV), whose searches probably found different products. The other 2 weren't compared. RPBE has no dispersion term, so can put a state that dispersion binds, as it does a large adsorbed molecule, far too high. The methods' agreement is therefore also counted without it."], "members": [{"member": "AlN(0001), with three F for every four top Al atoms; site 2, Al and N", "note": "No path was found."}, {"member": "AlN(10-10), with one F on each top Al and one H on each top N; site 1, Al and N", "note": "Its own record lists a doubt. Its path starts after some of the surface's atoms have changed their bonds, whose barrier wasn't calculated. On its path the second molecule reacts by itself, and relays no proton, and the first only takes its place afterwards.", "r²SCAN+rVV10": 0.38, "HSE06-D3(BJ)": 0.72, "rev-vdW-DF2": 0.66, "RPBE": 1.63}, {"member": "GaN(10-10), with one F on each top Ga and one H on each top N; site 1, Ga and N", "note": "Its own record lists a doubt. Its path starts after some of the surface's atoms have changed their bonds, whose barrier wasn't calculated. On its path the gas has already split at other atoms by intermediate 1, at -0.45 eV in r²SCAN+rVV10, and the way on to the named cation is uphill.", "r²SCAN+rVV10": 0.69, "HSE06-D3(BJ)": 1.2, "rev-vdW-DF2": 1.01, "RPBE": 1.92}], "agreement": {"margin": 0.03, "all methods but RPBE": {"on_each_member's_sign": {"agree": 2, "disagree": 0}, "on_each_pair's_order": {"agree": 1, "disagree": 0}}, "all methods": {"on_each_member's_sign": {"agree": 2, "disagree": 0}, "on_each_pair's_order": {"agree": 1, "disagree": 0}}, "HSE06-D3(BJ) against r²SCAN+rVV10": {"on_each_member's_sign": {"agree": 2, "disagree": 0}, "on_each_pair's_order": {"agree": 1, "disagree": 0}, "mean_difference": 0.425, "mean_absolute_difference_as_percent_of_the_mean_size": 79.4, "mean_absolute_difference_in_changes_between_members_as_percent_of_their_mean_size": 54.8}, "rev-vdW-DF2 against r²SCAN+rVV10": {"on_each_member's_sign": {"agree": 2, "disagree": 0}, "on_each_pair's_order": {"agree": 1, "disagree": 0}, "mean_difference": 0.3, "mean_absolute_difference_as_percent_of_the_mean_size": 56.1, "mean_absolute_difference_in_changes_between_members_as_percent_of_their_mean_size": 12.9}, "RPBE against r²SCAN+rVV10": {"on_each_member's_sign": {"agree": 2, "disagree": 0}, "on_each_pair's_order": {"agree": 1, "disagree": 0}, "mean_difference": 1.24, "mean_absolute_difference_as_percent_of_the_mean_size": 231.8, "mean_absolute_difference_in_changes_between_members_as_percent_of_their_mean_size": 6.5}}}, {"quantity": "the reaction energy, in eV", "methods_and_checks": ["Plane-wave PAW DFT on slabs in VASP 6.6.1, with no zero-point terms. A learned potential proposed the structures, r²SCAN+rVV10 converged them, and any other method is a single point on those. This sort of step hasn't been checked against measurements. Where 17 saddles from the same search were set against experiments, mostly for small molecules on silicon and metals, r²SCAN+rVV10's energy from the gas was off by 0.38 eV on average (70% of their mean size), and too low in 16. These checks, and any counts of repeated searches, are from calculations in our DFT code, another code. The quickest 26 of 28 steps that were searched afresh in both codes had the same sort of outcome, though in one a search found only a part of the path. Their r²SCAN+rVV10 barriers and other energies differed by a mean 0.018 eV (under 2%), and by at most 0.05 eV but for two reaction energies (0.13 and 0.28 eV), whose searches probably found different products. The other 2 weren't compared. RPBE has no dispersion term, so can put a state that dispersion binds, as it does a large adsorbed molecule, far too high. The methods' agreement is therefore also counted without it."], "members": [{"member": "AlN(0001), with three F for every four top Al atoms; site 2, Al and N", "note": "Its own record lists a doubt.", "r²SCAN+rVV10": -1.56, "HSE06-D3(BJ)": -1.32, "rev-vdW-DF2": -1.23, "RPBE": -0.64}, {"member": "AlN(10-10), with one F on each top Al and one H on each top N; site 1, Al and N", "note": "Its own record lists a doubt. Its path starts after some of the surface's atoms have changed their bonds, whose barrier wasn't calculated. On its path the second molecule reacts by itself, and relays no proton, and the first only takes its place afterwards.", "r²SCAN+rVV10": -0.03, "HSE06-D3(BJ)": 0.22, "rev-vdW-DF2": 0.16, "RPBE": 0.69}, {"member": "GaN(10-10), with one F on each top Ga and one H on each top N; site 1, Ga and N", "note": "Its own record lists a doubt. Its path starts after some of the surface's atoms have changed their bonds, whose barrier wasn't calculated. On its path the gas has already split at other atoms by intermediate 1, at -0.45 eV in r²SCAN+rVV10, and the way on to the named cation is uphill.", "r²SCAN+rVV10": 0.17, "HSE06-D3(BJ)": 0.41, "rev-vdW-DF2": 0.36, "RPBE": 0.82}], "agreement": {"margin": 0.03, "all methods but RPBE": {"on_each_member's_sign": {"agree": 2, "disagree": 0, "too_close_to_tell": 1}, "on_each_pair's_order": {"agree": 3, "disagree": 0}}, "all methods": {"on_each_member's_sign": {"agree": 2, "disagree": 0, "too_close_to_tell": 1}, "on_each_pair's_order": {"agree": 3, "disagree": 0}}, "HSE06-D3(BJ) against r²SCAN+rVV10": {"on_each_member's_sign": {"agree": 2, "disagree": 0, "too_close_to_tell": 1}, "on_each_pair's_order": {"agree": 3, "disagree": 0}, "mean_difference": 0.243, "mean_absolute_difference_as_percent_of_the_mean_size": 41.5, "mean_absolute_difference_in_changes_between_members_as_percent_of_their_mean_size": 0.6}, "rev-vdW-DF2 against r²SCAN+rVV10": {"on_each_member's_sign": {"agree": 2, "disagree": 0, "too_close_to_tell": 1}, "on_each_pair's_order": {"agree": 3, "disagree": 0}, "mean_difference": 0.237, "mean_absolute_difference_as_percent_of_the_mean_size": 40.3, "mean_absolute_difference_in_changes_between_members_as_percent_of_their_mean_size": 8.1}, "RPBE against r²SCAN+rVV10": {"on_each_member's_sign": {"agree": 2, "disagree": 0, "too_close_to_tell": 1}, "on_each_pair's_order": {"agree": 3, "disagree": 0}, "mean_difference": 0.763, "mean_absolute_difference_as_percent_of_the_mean_size": 130.1, "mean_absolute_difference_in_changes_between_members_as_percent_of_their_mean_size": 15.6}}}, {"quantity": "the adsorption energy, in eV", "methods_and_checks": ["Plane-wave PAW DFT on slabs in VASP 6.6.1, with no zero-point terms. A learned potential proposed the structures, r²SCAN+rVV10 converged them, and any other method is a single point on those. This sort of step hasn't been checked against measurements. Where 17 saddles from the same search were set against experiments, mostly for small molecules on silicon and metals, r²SCAN+rVV10's energy from the gas was off by 0.38 eV on average (70% of their mean size), and too low in 16. These checks, and any counts of repeated searches, are from calculations in our DFT code, another code. The quickest 26 of 28 steps that were searched afresh in both codes had the same sort of outcome, though in one a search found only a part of the path. Their r²SCAN+rVV10 barriers and other energies differed by a mean 0.018 eV (under 2%), and by at most 0.05 eV but for two reaction energies (0.13 and 0.28 eV), whose searches probably found different products. The other 2 weren't compared. RPBE has no dispersion term, so can put a state that dispersion binds, as it does a large adsorbed molecule, far too high. The methods' agreement is therefore also counted without it."], "members": [{"member": "AlN(10-10), with one F on each top Al and one H on each top N; site 1, Al and N", "note": "Its own record lists a doubt. Its path starts after some of the surface's atoms have changed their bonds, whose barrier wasn't calculated. On its path the second molecule reacts by itself, and relays no proton, and the first only takes its place afterwards.", "r²SCAN+rVV10": -1.16, "HSE06-D3(BJ)": -0.97, "rev-vdW-DF2": -0.95, "RPBE": -0.32}, {"member": "GaN(10-10), with one F on each top Ga and one H on each top N; site 1, Ga and N", "note": "Its own record lists a doubt. Its path starts after some of the surface's atoms have changed their bonds, whose barrier wasn't calculated. On its path the gas has already split at other atoms by intermediate 1, at -0.45 eV in r²SCAN+rVV10, and the way on to the named cation is uphill.", "r²SCAN+rVV10": -1.19, "HSE06-D3(BJ)": -0.96, "rev-vdW-DF2": -0.95, "RPBE": -0.29}], "agreement": {"margin": 0.03, "all methods but RPBE": {"on_each_member's_sign": {"agree": 2, "disagree": 0}, "on_each_pair's_order": {"agree": 0, "disagree": 0, "too_close_to_tell": 1}}, "all methods": {"on_each_member's_sign": {"agree": 2, "disagree": 0}, "on_each_pair's_order": {"agree": 0, "disagree": 0, "too_close_to_tell": 1}}, "HSE06-D3(BJ) against r²SCAN+rVV10": {"on_each_member's_sign": {"agree": 2, "disagree": 0}, "on_each_pair's_order": {"agree": 0, "disagree": 0, "too_close_to_tell": 1}, "mean_difference": 0.21, "mean_absolute_difference_as_percent_of_the_mean_size": 17.9, "mean_absolute_difference_in_changes_between_members_as_percent_of_their_mean_size": 133.3}, "rev-vdW-DF2 against r²SCAN+rVV10": {"on_each_member's_sign": {"agree": 2, "disagree": 0}, "on_each_pair's_order": {"agree": 0, "disagree": 0, "too_close_to_tell": 1}, "mean_difference": 0.225, "mean_absolute_difference_as_percent_of_the_mean_size": 19.1, "mean_absolute_difference_in_changes_between_members_as_percent_of_their_mean_size": 100.0}, "RPBE against r²SCAN+rVV10": {"on_each_member's_sign": {"agree": 2, "disagree": 0}, "on_each_pair's_order": {"agree": 0, "disagree": 0, "too_close_to_tell": 1}, "mean_difference": 0.87, "mean_absolute_difference_as_percent_of_the_mean_size": 74.0, "mean_absolute_difference_in_changes_between_members_as_percent_of_their_mean_size": 200.0}}}]}